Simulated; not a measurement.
{"formula": "ScPdSi", "space_group": "Pnma", "property": "optical response and colour of a metal", "method": {"name": "r²SCAN", "program": "dft", "known_error": "In our tests on 21 metals, its reflectance near 633 nm missed the measured one by 4 percentage points in the median, but by 19 to 28 in copper, TiN and AuAl₂, and in an earlier test by 38 in VN."}, "notes": ["The spectrum is that of independent particles, without local fields or spin–orbit coupling. The free electrons' damping isn't calculated, but taken as 0.1 eV. The transitions between bands are smeared by 0.1 eV, and their lifetimes, which would smooth peaks and dips, are left out.", "A reflectance is a flat surface's at normal incidence, and the colour is that of its mirror reflection in daylight. They and ε are means over polarisations. The film is free-standing and has that mean ε, and the sunlight is AM1.5G. The sphere is far smaller than the wavelength, and a value for a range is a mean over photon energy.", "The lowest plasmon is taken as the first energy at which ε₁ rises through zero with an ε₂ under 2, or under 5 if that zero is sharp. The strongest peak of energy loss can lie far higher. Over 8 eV ε₁ often grazes zero, so the plasmon can be many eV wide, and another zero could have counted. Its energy hasn't been tested against measurement."], "structure": {"cell": {"a": 6.574, "b": 4.069, "c": 7.415}, "sites": [["Sc", "4c", 0.0087, 0.25, 0.1939], ["Pd", "4c", 0.1709, 0.25, 0.5729], ["Si", "4c", 0.2829, 0.25, 0.8928]], "relaxed_in": "r²SCAN", "starting_structure": "a calculated one from the Materials Project"}, "values": {"unscreened_plasma_energy_of_free_electrons_eV": 3.17, "least_unscreened_plasma_energy_over_polarisations_eV": 2.41, "polarisation_of_plasmon_and_onset": "along b", "lowest_plasmon_eV": 16.87, "interband_onset_eV": null, "reflectance_percent": {"450 nm": 45, "550 nm": 47, "633 nm": 51, "650 nm": 51}, "permittivity_at_633_nm": {"ε1": 2.0, "ε2": 18}, "interband_ε2": {"0.5 eV": 42, "0.75 eV": 23, "1 eV": 24, "1.25 eV": 26, "1.5 eV": 18, "2 eV": 17, "3 eV": 10, "5 eV": 9.3}, "colour_CIELAB": {"L*": 75, "a*": 1, "b*": 3, "C*": 4}, "sunlight_absorbed_by_an_opaque_piece_percent": 49, "daylight_through_a_10_nm_film_percent": 28, "width_of_hyperbolic_range_eV": 0.0, "absorption_of_a_small_sphere_in_water_um2_per_um3": {"400 to 700 nm": 17, "700 to 1350 nm": 6.1}, "mean_interband_ε2_from_800_to_2500_nm": 25}, "ground_state": {"method": "r²SCAN", "program": "dft", "energy_above_hull_meV_per_atom": 0, "magnetic_order": "none"}, "notes_on_the_results": {"notes": ["The free electrons' plasma energy is 3.17 eV (2.5 along a, 4.3 along b and 2.4 along c). The plasmon is given for light polarised along b, where the crystal conducts best. That polarisation's ε₁ first rises through zero at 1.10 eV, but with an ε₂ of 21 that is too damped to count as a plasmon. The lowest zero that is sharp, or has little loss, is the plasmon at 16.87 eV.", "For light polarised along b, the ε₂ of the transitions between bands is already over 1 at 0.3 eV, the lowest energy that is looked at, so no onset is given. A clear window, in which it stays under 1 just above the plasmon, is looked for only where the plasmon lies under 5 eV.", "At 633 nm, by axis, ε is −1.4 + 18i along a, 1.3 + 17i along b and 6.2 + 20i along c. Depending on the polarisation, it reflects 54% along a, 50% along b and 50% along c, a contrast of 4 points.", "The absorption of a small sphere of it in water has no strong, clear peak between 0.5 and 5 eV, but rises to 51 μm² per μm³ by 5 eV. The sphere's plasmon needs ε₁ near −3.5 and a small ε₂.", "From 5.93 eV to 6.66 eV, ε₁ is negative for one polarisation and positive for another, and that is the widest of several such stretches. But to count as hyperbolic it has to be larger in size than ε₂ in both, and no such range is 0.05 eV wide. Within that stretch it comes nearest at 6.22 eV, where ε is −0.71 + 5.8i along a, −0.80 + 5.5i along b and 0.96 + 6.6i along c."]}, "run_times": {"this_property": ["r²SCAN single point with independent-particle optics (12 atoms, 320 k-points, 100 empty bands): 66 min on 4 vCPUs (AMD EPYC)."]}}